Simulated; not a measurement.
{"formula": "HfB2", "space_group": "P6/mmm", "property": "relaxed structure and formation energy", "method": {"name": "r²SCAN", "program": "dft", "known_error": "On alloys and other crystals with few anions or none in our tests, it missed measured formation enthalpies by 0.05 eV per atom and volumes by 1.5% on average."}, "notes": ["A learned potential took the relaxation's first steps, and DFT finished it. No distortion of lower symmetry was looked for, except any that an order of spins or orbitals brings, so the crystal may be unstable against one.", "The values with spin–orbit coupling rest on a further run, with no atom moved. All the others leave it out.", "The hull is built from a list of measured and predicted phases of these elements, in the same method. Most of those were relaxed by a learned potential and then loosely by DFT, which in a few left the potential's cell as it was.", "In our tests the cohesive energies of 22 transition metals missed by 0.4 eV per atom on average, and a compound carries its elements' errors in proportion.", "The states at the Fermi level are averaged over about 0.1 eV.", "The formation energy is relative to hcp Hf and α-rhombohedral B.", "Our list of phases has no other structure of this formula, so none was compared."], "structure": {"cell": {"a": 3.136, "c": 3.479}, "sites": [["Hf", "1a", 0, 0, 0], ["B", "2d", "1/3", "2/3", 0.5]], "relaxed_in": "r²SCAN", "before_relaxation": {"source": "a measured one from the Crystallography Open Database", "space_group": "P6/mmm", "cell": {"a": 3.14, "c": 3.48}, "sites": [["Hf", "1a", 0, 0, 0], ["B", "2d", "1/3", "2/3", 0.5]]}}, "values": {"formation_energy_eV_per_atom": -1.07, "energy_above_hull_meV_per_atom": 0, "cohesive_energy_eV_per_atom": 7.32, "band_gap_eV": 0.0, "states_at_fermi_level_per_eV_per_atom": 0.09, "unenhanced_sommerfeld_coefficient_mJ_per_K2_per_mol_of_atoms": 0.21, "density_g_per_cm3": 11.21, "volume_Å3_per_atom": 9.88, "magnetic_order": "none", "formation_energy_with_spin_orbit_eV_per_atom": -1.07, "band_gap_with_spin_orbit_eV": 0.0, "states_at_fermi_level_with_spin_orbit_per_eV_per_atom": 0.09, "dimensions_of_bonding": 3, "is_polar": false, "nearest_neighbours_Å": {"B–B": 1.81, "Hf–B": 2.51}, "neighbours": {"Hf": "12 B at 2.51 Å and 8 Hf (6 at 3.14 and 2 at 3.48 Å)", "B": "3 B at 1.81 Å and 6 Hf at 2.51 Å"}, "lowest_mixture_of_other_formulas": [{"formula": "Hf2B3", "space_group": "Cmcm", "share_of_atoms": 0.794, "formation_energy_eV_per_atom": -0.955, "structure_is_from": "Alexandria"}, {"formula": "HfB12", "space_group": "Fm-3m", "share_of_atoms": 0.206, "formation_energy_eV_per_atom": -0.195, "structure_is_from": "the Materials Project"}], "energy_above_that_mixture_meV_per_atom": -271}, "measured": ["Measured at an unlisted temperature: a = 3.140 Å and c = 3.480 Å (Holleck, Journal of Nuclear Materials, 1967; COD 1510711). The relaxed volume is 0.3% smaller.", "The measured enthalpy of formation is −1.135 eV per atom, at 298 K, by fluorine bomb calorimetry, taken here to be of the form with space group P6/mmm (quoted by Colinet and Tedenac, Crystals, 2015).", "The measured isotropic Young's modulus is 500 GPa, on a polycrystal (quoted by Shein and Ivanovskii, arXiv:0804.0897, 2008).", "The measured isotropic Poisson's ratio is 0.12, on a polycrystal (quoted by Shein and Ivanovskii, arXiv:0804.0897, 2008).", "The measured hardness is 28.4 ± 4.9 GPa, a Vickers hardness, under 0.29 N (quoted by Akopov, thesis, 2018).", "The measured melting point is 3653 K (quoted by Lawson et al., Journal of Applied Physics, 2011).", "The measured linear thermal expansion is 6 × 10⁻⁶/K, along c, at 300 K, by x-ray diffraction, on a powder (Lonnberg, Journal of the Less-Common Metals, 1988).", "The measured linear thermal expansion is 5.2 × 10⁻⁶/K, in the basal plane, at 300 K, by x-ray diffraction, on a powder (Lonnberg, Journal of the Less-Common Metals, 1988).", "A measured enthalpy of formation is usually for about 298 K, and from the elements in their standard states. It includes zero-point motion and the heat that the compound and its elements take up from 0 K, which a calculated formation energy leaves out.", "Measured: Sommerfeld coefficient 0.333 mJ/(K²·mol of atoms).", "Measured: band gap 0 eV (a metal, no gap).", "Measured: cohesive energy 494 kcal/mol, or 7.14 eV per atom (derived from formation enthalpy at 298 K).", "Measured: cohesive energy 494 kcal/mol (derived from formation enthalpy at 298 K).", "Measured: density 11.2 g/cm³ (hexagonal, theoretical density).", "Measured: density 11.1 g/cm³.", "Measured: formation enthalpy -328.9 kJ/mol, or -1.136 eV/atom (hexagonal, 298 K).", "Measured: formation enthalpy -328.9 kJ/mol (hexagonal, 298 K).", "Measured: formation enthalpy -80 kcal/mol (298 K).", "Measured: volume 9.90 Å³/atom (diffraction)."], "notes_on_the_results": {"notes": ["The relaxed crystal is itself among the listed phases, one from the Materials Project, and the Materials Project or the COD lists a sample in its space group.", "No lower state came from starting with parallel spins.", "Its electrons could fill whole bands, but these overlap the next by at least 1.33 eV."]}, "run_times": {"relaxation_and_ground_state": ["r²SCAN single point, 4 runs (3 atoms): from 1 s (1,210 k-points, light settings) to 5 s (1,210 k-points, spin-polarised, light settings) on 4 vCPUs, summing to 13 s.", "r²SCAN relaxation, 2 runs (3 atoms, 5 steps): 7 s (1,584 k-points) and 21 s (8,379 k-points) on 4 vCPUs (AMD EPYC).", "r²SCAN single point with band energies (3 atoms, 1,617 k-points, bands at 500 k-points): 4 s on 4 vCPUs (AMD EPYC).", "r²SCAN single point with density of states (3 atoms, 5,508 k-points): 5 s on 4 vCPUs (AMD EPYC 9R45).", "r²SCAN+SOC single point with density of states (3 atoms, 5,508 k-points): 10 s on 16 vCPUs (AMD EPYC).", "Together these used 6.0 vCPU-minutes."]}}